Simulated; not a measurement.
{"formula": "ScSi", "space_group": "Cmcm", "property": "relaxed structure and ground state", "method": {"name": "r²SCAN", "program": "ABINIT 10.8.3", "in_general": "The crystal is relaxed with density functional theory in ABINIT, a plane-wave PAW code, using r²SCAN, a meta-GGA functional, with spin. DFT starts from a learned potential's guess (PET-MAD or PET-OMat) where that lies near the starting structure, and from the starting structure too where the guess goes far. A few collinear magnetic orders are tried wherever a moment survives, and the relaxation keeps the starting symmetry unless such an order lowers it. All this is at 0 K, for perfectly ordered crystals, without zero-point energy, spin–orbit coupling, a Hubbard U or long-range dispersion forces. ABINIT's PAW files are the JTH set, which was made with PBE."}, "values": {"volume_Å3_per_atom": 18.1, "density_g_per_cm3": 3.35, "formation_energy_eV_per_atom": -0.867, "band_gap_eV": 0.0, "magnetic_order": "none"}, "structure": {"cell": {"a": 3.995, "b": 9.894, "c": 3.663}, "sites": [["Sc", "4c", 0, 0.139, 0.25], ["Si", "4c", 0, 0.4193, 0.25]], "relaxed_in": "r²SCAN", "starting_structure": "a calculated one from the Materials Project", "before_relaxation": {"space_group": "Cmcm", "cell": {"a": 3.994, "b": 9.907, "c": 3.667}, "sites": [["Sc", "4c", 0, 0.1392, 0.25], ["Si", "4c", 0, 0.4194, 0.25]]}}, "notes_on_the_results": {"notes": ["Relaxed ScSi: space group Cmcm, 4 atoms in the primitive cell, 18.10 Å³ per atom, 3.35 g/cm³", "Neighbours: Sc has 7 Si (5 at 2.77 and 2 at 2.95 Å) and 8 Sc (2 at 3.30, 4 at 3.49 and 2 at 3.66 Å). Si has 2 Si at 2.43 Å (98° apart) and 7 Sc (5 at 2.77 and 2 at 2.95 Å).", "Formation energy: −0.867 eV per atom, from hcp Sc (space group P6_3/mmc, ferromagnetic in r²SCAN, unlike the real metal; the moments lower it by about 40 meV per atom) and Si (space group Fd-3m).", "Magnetism: no moments. No lower state came from starting with parallel spins.", "Band gap (r²SCAN): none, so it is a metal. The density of states at the Fermi level, averaged over about 0.1 eV, is 0.49 per eV per atom."]}, "run_times": {"this_calculation": ["ABINIT, r²SCAN single point, 3 runs (4 atoms, light settings): from 47 s (75 k-points, spin-polarised) to 1.7 min (336 k-points, spin-polarised) on 16 vCPUs (Intel Xeon), summing to 3.5 min.", "The learned potential PET-OMat, finite-difference Hessian to precondition DFT's relaxation, 2 runs (4 atoms): 8 to 11 s each on 4 vCPUs.", "ABINIT, r²SCAN relaxation, 2 runs (4 atoms, 2 steps): 1.9 min (256 k-points) and 4.7 min (1,600 k-points) on 16 vCPUs.", "ABINIT, r²SCAN single point with band energies (4 atoms, 560 k-points, bands at 256 k-points): 7.0 min on 16 vCPUs (AMD EPYC).", "Together these used 4.6 vCPU-hours."]}}